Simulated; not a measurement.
{"formula": "C15H17AuBrN5", "space_group": "P-1", "property": "electric field gradients and quadrupole couplings", "method": {"name": "r²SCAN+rVV10", "program": "dft", "known_error": "These runs use's own PAW data, which differ from the ground state's."}, "notes": ["The gradients are for atoms at rest. Vzz is the tensor's principal value of largest size. A coupling is the size of eQVzz/h, for the isotope's tabulated quadrupole moment Q (Stone, IAEA, INDC(NDS)-0833, 2021). A site's number counts its element's sites in the structure's order.", "Spin–orbit coupling is left out, which can move the gradients at and beside Au. In our tests it moved some heavy elements' by next to nothing, and Bi's in Bi₂Se₃ by over half.", "Our tests had no ²H, and no ¹⁴N in a molecule. Where water or a CH₃, NH₃ or NH₄ group turns, a measured coupling is an average, and can be far smaller.", "The remaining notes are on the crystal's structure and ground state.", "In a crystal of molecules, the gap in r²SCAN+rVV10 was typically 35 to 45% narrower than by G₀W₀ in our tests."], "caution": "Some of these results are doubtful; see the notes after them.", "structure": {"cell": {"a": 8.06, "b": 10.839, "c": 11.255, "alpha": 114.53, "beta": 102.64, "gamma": 101.26}, "sites": [["Au", "2i", 0.2544, 0.4882, 0.0346], ["C", "2i", 0.1662, 0.1735, 0.6274], ["C", "2i", 0.1879, 0.4301, 0.7014], ["C", "2i", 0.1736, 0.0929, 0.6926], ["C", "2i", 0.1792, 0.8091, 0.1239], ["C", "2i", 0.2188, 0.3179, 0.8534], ["C", "2i", 0.2076, 0.7911, 0.9024], ["C", "2i", 0.2379, 0.1417, 0.9379], ["C", "2i", 0.2862, 0.6562, 0.2162], ["C", "2i", 0.2915, 0.8099, 0.0336], ["C", "2i", 0.2965, 0.8727, 0.3737], ["C", "2i", 0.312, 0.7982, 0.8212], ["C", "2i", 0.3562, 0.8049, 0.4437], ["C", "2i", 0.3922, 0.5633, 0.3772], ["C", "2i", 0.4353, 0.1644, -0.0032], ["C", "2i", 0.4944, 0.8199, 0.8712], ["N", "2i", 0.1942, 0.3106, 0.7279], ["N", "2i", 0.2034, 0.1825, 0.8299], ["N", "2i", 0.2539, 0.7799, 0.2351], ["N", "2i", 0.3484, 0.6726, 0.3454], ["N", "2i", 0.4665, 0.8326, 0.0837], ["H", "2i", 0.064, 0.4544, 0.7086], ["H", "2i", 0.0476, 0.728, 0.0587], ["H", "2i", 0.0642, 0.7722, 0.8641], ["H", "2i", 0.1462, 0.1489, 0.5209], ["H", "2i", 0.1594, 0.9137, 0.172], ["H", "2i", 0.1575, 0.9809, 0.6545], ["H", "2i", 0.1933, 0.4009, 0.5976], ["H", "2i", 0.1572, 0.0293, 0.8929], ["H", "2i", 0.1917, 0.2049, 0.0204], ["H", "2i", 0.3017, 0.5242, 0.7784], ["H", "2i", 0.2492, 0.7843, 0.7187], ["H", "2i", 0.2819, 0.9775, 0.4083], ["H", "2i", 0.2831, 0.5103, 0.3999], ["H", "2i", 0.409, 0.4828, 0.2867], ["H", "2i", 0.4089, 0.8399, 0.5531], ["H", "2i", 0.419, 0.1769, 0.1898], ["H", "2i", 0.484, 0.3865, 0.534], ["Br", "2i", 0.1777, 0.1888, 0.3168]], "relaxed_in": "r²SCAN+rVV10", "starting_structure": "a measured one from the Crystallography Open Database"}, "values": {"sites": {"Au": {"Vzz_1e21_V_per_m2": -102, "asymmetry": 0.06, "Vzz_axis": "towards a neighbouring C", "isotope": "197Au", "quadrupole_coupling_size_MHz": 1346, "highest_NQR_line_MHz": 674}, "C1": {"Vzz_1e21_V_per_m2": -2.78, "asymmetry": 0.27}, "C2": {"Vzz_1e21_V_per_m2": 3.61, "asymmetry": 0.14}, "C3": {"Vzz_1e21_V_per_m2": -2.54, "asymmetry": 0.27}, "C4": {"Vzz_1e21_V_per_m2": 3.55, "asymmetry": 0.27}, "C5": {"Vzz_1e21_V_per_m2": -3.34, "asymmetry": 0.32}, "C6": {"Vzz_1e21_V_per_m2": 3.0, "asymmetry": 0.06}, "C7": {"Vzz_1e21_V_per_m2": 3.39, "asymmetry": 0.3}, "C8": {"Vzz_1e21_V_per_m2": -3.46, "asymmetry": 0.31}, "C9": {"Vzz_1e21_V_per_m2": 3.01, "asymmetry": 0.42}, "C10": {"Vzz_1e21_V_per_m2": -2.62, "asymmetry": 0.17}, "C11": {"Vzz_1e21_V_per_m2": 3.84, "asymmetry": 0.17}, "C12": {"Vzz_1e21_V_per_m2": -2.3, "asymmetry": 0.48}, "C13": {"Vzz_1e21_V_per_m2": 3.84, "asymmetry": 0.13}, "C14": {"Vzz_1e21_V_per_m2": 2.95, "asymmetry": 0.44}, "C15": {"Vzz_1e21_V_per_m2": 3.11, "asymmetry": 0.13}, "N1": {"Vzz_1e21_V_per_m2": -4.5, "asymmetry": 0.15, "isotope": "14N", "quadrupole_coupling_size_MHz": 2.22, "highest_NQR_line_MHz": 1.75}, "N2": {"Vzz_1e21_V_per_m2": -4.86, "asymmetry": 0.12, "isotope": "14N", "quadrupole_coupling_size_MHz": 2.4, "highest_NQR_line_MHz": 1.87}, "N3": {"Vzz_1e21_V_per_m2": -4.71, "asymmetry": 0.14, "isotope": "14N", "quadrupole_coupling_size_MHz": 2.33, "highest_NQR_line_MHz": 1.83}, "N4": {"Vzz_1e21_V_per_m2": -4.34, "asymmetry": 0.15, "isotope": "14N", "quadrupole_coupling_size_MHz": 2.14, "highest_NQR_line_MHz": 1.69}, "N5": {"Vzz_1e21_V_per_m2": -9.77, "asymmetry": 0.26, "isotope": "14N", "quadrupole_coupling_size_MHz": 4.83, "highest_NQR_line_MHz": 3.93}, "H1": {"Vzz_1e21_V_per_m2": 2.64, "asymmetry": 0.08, "isotope": "2H", "quadrupole_coupling_size_MHz": 0.182, "highest_NQR_line_MHz": 0.14}, "H2": {"Vzz_1e21_V_per_m2": 2.5, "asymmetry": 0.08, "isotope": "2H", "quadrupole_coupling_size_MHz": 0.173, "highest_NQR_line_MHz": 0.133}, "H3": {"Vzz_1e21_V_per_m2": 2.63, "asymmetry": 0.07, "isotope": "2H", "quadrupole_coupling_size_MHz": 0.182, "highest_NQR_line_MHz": 0.139}, "H4": {"Vzz_1e21_V_per_m2": 2.6, "asymmetry": 0.11, "isotope": "2H", "quadrupole_coupling_size_MHz": 0.18, "highest_NQR_line_MHz": 0.14}, "H5": {"Vzz_1e21_V_per_m2": 2.34, "asymmetry": 0.1, "isotope": "2H", "quadrupole_coupling_size_MHz": 0.162, "highest_NQR_line_MHz": 0.125}, "H6": {"Vzz_1e21_V_per_m2": 2.87, "asymmetry": 0.11, "isotope": "2H", "quadrupole_coupling_size_MHz": 0.199, "highest_NQR_line_MHz": 0.154}, "H7": {"Vzz_1e21_V_per_m2": 2.55, "asymmetry": 0.09, "isotope": "2H", "quadrupole_coupling_size_MHz": 0.176, "highest_NQR_line_MHz": 0.136}, "H8": {"Vzz_1e21_V_per_m2": 2.46, "asymmetry": 0.07, "isotope": "2H", "quadrupole_coupling_size_MHz": 0.17, "highest_NQR_line_MHz": 0.131}, "H9": {"Vzz_1e21_V_per_m2": 2.57, "asymmetry": 0.08, "isotope": "2H", "quadrupole_coupling_size_MHz": 0.178, "highest_NQR_line_MHz": 0.137}, "H10": {"Vzz_1e21_V_per_m2": 2.64, "asymmetry": 0.07, "isotope": "2H", "quadrupole_coupling_size_MHz": 0.183, "highest_NQR_line_MHz": 0.14}, "H11": {"Vzz_1e21_V_per_m2": 2.75, "asymmetry": 0.03, "isotope": "2H", "quadrupole_coupling_size_MHz": 0.19, "highest_NQR_line_MHz": 0.144}, "H12": {"Vzz_1e21_V_per_m2": 2.77, "asymmetry": 0.09, "isotope": "2H", "quadrupole_coupling_size_MHz": 0.191, "highest_NQR_line_MHz": 0.148}, "H13": {"Vzz_1e21_V_per_m2": 2.61, "asymmetry": 0.08, "isotope": "2H", "quadrupole_coupling_size_MHz": 0.18, "highest_NQR_line_MHz": 0.139}, "H14": {"Vzz_1e21_V_per_m2": 2.66, "asymmetry": 0.08, "isotope": "2H", "quadrupole_coupling_size_MHz": 0.184, "highest_NQR_line_MHz": 0.142}, "H15": {"Vzz_1e21_V_per_m2": 2.85, "asymmetry": 0.1, "isotope": "2H", "quadrupole_coupling_size_MHz": 0.197, "highest_NQR_line_MHz": 0.153}, "H16": {"Vzz_1e21_V_per_m2": 2.54, "asymmetry": 0.08, "isotope": "2H", "quadrupole_coupling_size_MHz": 0.176, "highest_NQR_line_MHz": 0.135}, "H17": {"Vzz_1e21_V_per_m2": 2.47, "asymmetry": 0.08, "isotope": "2H", "quadrupole_coupling_size_MHz": 0.171, "highest_NQR_line_MHz": 0.131}, "Br": {"Vzz_1e21_V_per_m2": 1.11, "asymmetry": 0.92, "isotope": "79Br", "quadrupole_coupling_size_MHz": 8.31, "highest_NQR_line_MHz": 4.7}}}, "ground_state": {"method": "r²SCAN+rVV10", "program": "dft", "energy_above_hull_meV_per_atom": 218, "magnetic_order": "none"}, "notes_on_the_results": {"notes": ["By Löwdin's projections in the DFT code, Au's d orbitals hold 9.54 electrons, and dxy + dx²−y² − (dxz + dyz)/2 − dz² is +0.37, with z along the axis of Vzz. These counts move charge from anions to cations, so they compare only between sites with like neighbours, and to about 0.03 electron. A positive imbalance makes Vzz more positive, but uneven p orbitals, which aren't counted, often outweigh it.", "The gradient at Au is less sure than the known error says. Those of linear gold(I) were 11 to 38% too small, and those of square-planar gold(III) up to 1.9 mm/s off, most of all where the measured one is near zero.", "Where the asymmetry is near 1, Vzz's sign and axis say little."]}, "run_times": {"this_property": ["r²SCAN+rVV10 single point with electric field gradients (78 atoms, 60 k-points): 1.9 min on 4 vCPUs (Intel Xeon).", "r²SCAN+rVV10 single point (78 atoms, 60 k-points): 93 s on 16 vCPUs (Intel Xeon).", "Together these used 32 vCPU-minutes."]}}